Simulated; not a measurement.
{"formula": "Ba2CaS3", "space_group": "P-3m1", "property": "Seebeck coefficient against doping and temperature", "of": {"carriers": "electrons"}, "method": {"name": "Boltzmann equation at a constant relaxation time, on r²SCAN's bands with spin–orbit coupling and without rVV10", "program": "The DFT code and BoltzTraP2 26.3.1", "known_error": "In our only tests with gaps over 1 eV in r²SCAN, on three oxides and TiCoSb, whose gaps reach 2.2 eV, it fell short of all 14 measured coefficients, typically by a third. Our checks add no k-points between the lines that a note describes, so a value can occasionally be off by several times what they show, above all where many bands cross near an edge, as in a supercell."}, "notes": ["Each mass is that of one parabolic band with as many electrons and the same conductivity or Seebeck coefficient.", "The values without an axis are for grains of all orientations side by side.", "While one sign of carrier conducts, the coefficient depends on how the relaxation time changes with energy, and not on its length. The second set of values has scattering in proportion to the density of states, which in doped crystals missed measurements by more, nearly always falling short, and sometimes had the wrong sign.", "The highest power factor is sought among the dopings of 10¹⁷ to 10²¹ per cm³ that give the coefficient the carriers' own sign, and leave the Fermi level within 0.5 eV of the gap.", "Doping only moves the Fermi level in the static crystal's bands, which is crude at 10²¹ per cm³. Phonon drag and polarons are left out, and whether the crystal can be so doped or so heated isn't calculated.", "The remaining notes are on the crystal's structure and ground state.", "The gap in r²SCAN+rVV10 is typically 20 to 30% too narrow, by our tests."], "values": {"net_doping_per_cm3": [1e+18, 1e+19, 1e+20, 1e+21], "seebeck_coefficient_microvolt_per_K": {"300 K": [-504, -308, -131, -33], "600 K": [-594, -396, -206, -63], "900 K": [-646, -448, -254, -90]}, "seebeck_coefficient_with_scattering_by_density_of_states_microvolt_per_K": {"300 K": [-459, -264, -97, -18], "600 K": [-548, -350, -164, -37], "900 K": [-598, -401, -209, -57]}, "seebeck_coefficient_by_axis_microvolt_per_K": {"a": {"300 K": [-504, -308, -131, -33], "600 K": [-594, -397, -207, -66], "900 K": [-648, -450, -256, -95]}, "c": {"300 K": [-503, -307, -130, -31], "600 K": [-592, -395, -204, -57], "900 K": [-642, -444, -249, -78]}}, "conductivity_over_relaxation_time_1e18_per_ohm_m_s": {"300 K": [0.063, 0.63, 6.2, 57], "600 K": [0.061, 0.61, 6.1, 56], "900 K": [0.06, 0.6, 5.9, 55]}, "conductivity_over_relaxation_time_by_axis_1e18_per_ohm_m_s": {"a": {"300 K": [0.064, 0.64, 6.3, 59], "600 K": [0.062, 0.62, 6.2, 58], "900 K": [0.061, 0.61, 6.1, 57]}, "c": {"300 K": [0.061, 0.61, 6.0, 54], "600 K": [0.06, 0.6, 5.9, 52], "900 K": [0.057, 0.57, 5.7, 49]}}, "fermi_level_above_the_conduction_band_bottom_eV": {"300 K": [-0.09, -0.02, 0.06, 0.32], "600 K": [-0.23, -0.11, 0.03, 0.31], "900 K": [-0.39, -0.21, -0.02, 0.3]}, "conductivity_mass_in_electron_masses": {"300 K": [0.45, 0.45, 0.45, 0.49], "600 K": [0.46, 0.46, 0.46, 0.5], "900 K": [0.47, 0.47, 0.48, 0.52]}, "seebeck_mass_in_electron_masses": {"300 K": [1.1, 1.1, 1.1, 1.1], "600 K": [1.1, 1.1, 1.1, 1.1], "900 K": [1.1, 1.1, 1.1, 1.1]}, "highest_power_factor_over_relaxation_time_1e10_W_per_m_K2_s": {"300 K": 11, "600 K": 29, "900 K": 51}, "doping_at_that_power_factor_per_cm3": {"300 K": 9e+19, "600 K": 3e+20, "900 K": 4e+20}, "seebeck_coefficient_at_that_power_factor_microvolt_per_K": {"300 K": -136, "600 K": -137, "900 K": -143}, "gap_of_these_bands_eV": 2.44}, "structure": {"cell": {"a": 4.341, "c": 10.723}, "sites": [["Ba", "2d", "1/3", "2/3", 0.3216], ["Ca", "1a", 0, 0, 0], ["S", "1b", 0, 0, 0.5], ["S", "2d", "1/3", "2/3", 0.8567]], "relaxed_in": "r²SCAN+rVV10", "starting_structure": "a calculated one from the Open Quantum Materials Database"}, "ground_state": {"method": "r²SCAN+rVV10", "program": "dft", "energy_above_hull_meV_per_atom": 46, "magnetic_order": "none"}, "notes_on_the_results": {"notes": ["The bands have a gap of 2.44 eV, against a gap of 2.46 eV without spin–orbit coupling.", "Within 0.3 eV of their bottom, the conduction bands have minima at M (3 valleys). Valleys with a barrier of under 15 meV between them count as one. Where two bands cross, the interpolation can make the crossing look like a valley.", "The sums count the calculated bands' states within 1.2 eV of the band edges, with BoltzTraP2's limit on the Fermi function's argument (fd._FD_XMAX) set to 60. For the second set, our script finds the mean squared velocity at each energy in bins of 0.005 meV, on up to eight randomly shifted k-meshes.", "BoltzTraP2 interpolated the bands from 543 k-points that symmetry leaves distinct, and misses further points near the edges by about 1 meV. The crystal's lattice planes lie up to 10.7 Å apart, so each k-point near a band edge was put on a line of 12 across the zone, at right angles to those planes. As a check, the sums were repeated with lines of half as many, and with a Fourier series that is smoother from one line to the next, each time with other random shifts. That changes the given tables of Seebeck coefficients and conductivities by 1% or less, with a coefficient's size taken as at least 86 μV/K and at most 500."]}, "run_times": {"this_property": ["r²SCAN single point, 2 runs (6 atoms): 3 s (81 k-points) and 8 s (243 k-points) on 4 vCPUs (AMD EPYC).", "r²SCAN single point with band energies, 2 runs (6 atoms, 81 k-points): 6 s (bands at 11 k-points) and 11 s (bands at 58 k-points) on 4 vCPUs (AMD EPYC).", "r²SCAN+SOC single point with band energies, 3 runs (6 atoms, 81 k-points): from 7 s (bands at 31 k-points) to 21 s (bands at 92 k-points) on 16 vCPUs (Intel Xeon), summing to 45 s.", "r²SCAN+SOC single point with band energies, 2 runs (6 atoms, 81 k-points): 65 s (bands at 171 k-points) and 67 s (bands at 170 k-points) on 4 vCPUs (Intel Xeon).", "BoltzTraP2, band interpolation and Boltzmann transport, 3 runs (6 atoms, 10 bands): from 14 s (543 irreducible k-points) to 15 s (420 irreducible k-points) on 4 vCPUs (AMD EPYC), summing to 44 s.", "BoltzTraP2, band interpolation and search for valleys (6 atoms, 10 bands, 208 irreducible k-points): 2 s on 4 vCPUs (AMD EPYC).", "Together these used 26 vCPU-minutes."]}}